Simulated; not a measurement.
{"molecule": "B(O)Me", "what": "How methyloxoboron ionises, takes up an electron and breaks into ions, in the gas", "formula": "CH3BO", "ligands": {"Me": "methyl"}, "about": "Each species is calculated as one molecule in vacuum, in its lowest form found. Molecules are chosen to fill series, and some have never been made.", "series": ["The ions of M(O)Me, in the gas", "The ions of B(O)X, in the gas", "Ions by the loss of O from M(O)Me, in the gas", "Ions by the loss of O from B(O)X, in the gas", "Ions by the loss of Me from M(O)Me, in the gas", "Ions by the loss of X from B(O)X, in the gas"], "method": {"program": "PySCF 2.15.1, with density fitting. Our own code converges most of its orbitals, by direct minimisation, moves the atoms, and does some of its sums in a faster order.", "structures": "Relaxed in ωB97X-D3(BJ) and def2-TZVP (def2-SVP on C and H past 12 atoms), with core potentials beyond Kr, and with diffuse s and p functions for an anion. Differences of its forces gave the harmonic vibrations. Hirshfeld's charges and spins rest on spherical, spin-restricted Hartree–Fock atoms in their ground configurations, with fractional fillings.", "search": "A neutral's shapes, conformers and spins were searched with the learned potential OrbMol-v2, and then with DFT. Each ion was relaxed in its likely spins, first in def2-SVP, from the neutral's structure, from forms that the potential proposed and, with up to 8 atoms, from stretched and bent ones. It's the lowest form that any start reached, even if its bonds changed. Other isomers weren't searched for, and may lie lower.", "energies": "Differences of single points on those structures, with all electrons and scalar relativity (X2C), in x2c-TZVPPall with diffuse s, p and d functions (on H, x2c-TZVPall with a diffuse s). Each electronic state is the lowest found in ωB97X-D3(BJ), and the other methods start from it. Open shells are unrestricted, and so is a singlet where that was found to lower it. The main method is ωB97M-V, whose VV10 term is added after convergence, and B2GP-PLYP is a double hybrid. Each species has the spin that is lowest in ωB97M-V, unless all three other functionals put another lower. PBE0, and r²SCAN more so, tend to spread a hole or an extra electron too widely, which makes such ions too stable. An anion counts only if it holds its electron, in ωB97M-V and at its own structure, since the energy of one that doesn't depends on the basis.", "CCSD(T)": "On BHandHLYP's determinant of the same state, in x2c-QZVPPall with diffuse s to f functions (on H, x2c-TZVPPall with diffuse s and p). The empty orbitals are cut to the natural ones with fillings over about 10⁻⁴, and MP2 adds the rest. The valence is correlated, with the outer core of groups 1 to 12 and the filled d shell of groups 13 and 14. It isn't extrapolated to a complete basis.", "shared_terms": "Every method's value includes the same spin–orbit shift, from two-component X2C with Boettger's screening, in a split-valence basis, with 30% exact and 70% non-collinear Slater exchange, whose spin part is scaled where a transition metal's spin would otherwise change. In tests that scaling itself lowered a state by up to 0.14 eV (2% of an ionisation energy), and which states had it isn't recorded. The shift can also miss much of a degenerate level's lowering, which matters most in small radicals of heavy metals. Adiabatic values and thresholds are for 0 K, with the same unscaled zero-point energies. Vertical ones have none. An affinity is positive where the anion lies below the neutral.", "neutrals_whose_search_was_refined_in_PBE0-D3(BJ)_in_dft": ["BMe", "CH3"]}, "checks_against_measurements": ["On 58 measured vertical ionisation energies of main-group molecules (all closed-shell, and mostly halides, hydrides and organics), ωB97M-V is off by a mean of 0.14 eV (1.3%), which passes the limit of 3% that was set beforehand, as do its trends. It had no case like this one, so this counts as unchecked.", "On 34 measured adiabatic ionisation energies of main-group molecules (mostly small hydrides, halides and alkyls, and none of Ga, In, Sn or Zn), ωB97M-V is off by a mean of 0.16 eV (1.6%), which passes the limit of 3% that was set beforehand, as do its trends. It had no case like this one, so this counts as unchecked.", "On 16 measured thresholds of dissociative ionisation (of halomethanes, three hydrides and three carbonyls), ωB97M-V is off by a mean of 0.25 eV (2.1%), which passes the limit of 3% that was set beforehand, as do its trends. It had no case like this one, so this counts as unchecked.", "Vertical affinities and the other thresholds have no check of their own."], "check_of_the_search": "120 of these molecules, of up to 25 atoms, were drawn at random and calculated again from other starts, with twice the search. Of 63 main-group ones, 59 kept their ionisation energies and adiabatic affinity within 0.05 eV (about 0.5% of an ionisation energy), and in 1 a value changed by over 0.2 eV or only one search found the ion. Of 57 with a transition metal, 54 kept their ionisation energies and adiabatic affinity within 0.05 eV (about 0.5% of an ionisation energy), and in none a value changed by over 0.2 eV or only one search found the ion.", "check_in_a_second_code": "Psi4 1.11 repeated ωB97M-V's single points for 56 small molecules drawn at random, from its own first guess and with no search for the electronic state. Of 99 adiabatic ionisation energies and affinities, 88 agree within 0.02 eV (about 0.2% of an ionisation energy, or 1% of an affinity), and 9 differ by over 0.1 eV. In 8 of those Psi4's total energies are the higher, as they would be if it stopped in a higher state. The median difference is 0.3 meV. ", "doubts": ["Some of these results are doubtful; see the notes after them."], "ionisation": {"vertical_ionisation_energy": {"eV": {"ωB97M-V": 12.5, "PBE0-D3(BJ)": 12.41, "r²SCAN-D4": 12.35, "B2GP-PLYP-D3(BJ)": 12.65, "CCSD(T)": 12.73}, "agreement": "They agree on its sign, and span 0.38 eV (3% of ωB97M-V's).", "of_which_eV": {"spin–orbit": 0.0}}, "adiabatic_ionisation_energy": {"eV": {"ωB97M-V": 11.99, "PBE0-D3(BJ)": 11.92, "r²SCAN-D4": 11.87, "B2GP-PLYP-D3(BJ)": 12.13, "CCSD(T)": 12.21}, "agreement": "They agree on its sign, and span 0.34 eV (3% of ωB97M-V's).", "of_which_eV": {"zero-point": -0.12, "spin–orbit": 0.0}}, "the_ion's_relaxation_from_the_neutral's_structure_in_ωB97M-V_eV": -0.4, "the_orbital_that_is_emptied_in_ωB97M-V": {"percent_on": {"O 2p": 75, "B 2p": 15, "H 1s": 4}, "rms_radius_Å": 1.2, "without_that_electron_it_is_a": "doublet"}}, "attachment": {"notes": ["At the neutral's structure, B(O)Me⁻ isn't bound in these calculations, so no vertical affinity is given.", "No form of B(O)Me⁻ was found that holds its electron and lies less than 1 eV above B(O)Me, in ωB97X-D3(BJ) and without zero-point energy.", "With its dipole of 3.8 D in ωB97M-V, the neutral may hold an electron very weakly at its own structure, farther out than these bases reach."]}, "breaking": {"a_threshold_is": "The least energy that an electron has to bring, for two parts at rest in their lowest forms. An ion can appear later than that, since no barrier or rate of breaking is calculated, and attachment happens only at the molecule's resonances, which aren't calculated either. A negative threshold means that the step gives out energy. To break a bond into neutrals or an ion pair, an electron usually has to excite the molecule first, which can take several eV more than the energy given. Only the breaks that are listed were calculated, and another, such as one within a ligand or the loss of H2 or HX, may need less.", "breaks": [{"parts": [{"species": "BMe", "name": "methylboron", "spins": {"BMe": "singlet", "BMe⁺": "doublet"}, "in_ωB97M-V_eV": {"adiabatic ionisation energy": 8.79}, "notes": ["No form of BMe⁻ was found that holds its electron and lies less than 1 eV above BMe, in ωB97X-D3(BJ) and without zero-point energy."]}, {"species": "O", "name": "oxygen atom", "spins": {"O": "triplet", "O⁺": "quartet", "O⁻": "doublet"}, "in_ωB97M-V_eV": {"adiabatic ionisation energy": 13.79, "adiabatic electron affinity": 1.47}}], "thresholds": [{"bond dissociation energy at 0 K": "B(O)Me → BMe + O", "eV": {"ωB97M-V": 9.23, "PBE0-D3(BJ)": 9.27, "r²SCAN-D4": 9.45, "B2GP-PLYP-D3(BJ)": 9.31, "CCSD(T)": 9.14}, "agreement": "They agree on its sign, and span 0.31 eV (3% of ωB97M-V's).", "of_which_eV": {"zero-point": -0.23, "spin–orbit": 0.0}}, {"dissociative ionisation": "e⁻ + B(O)Me → BMe⁺ + O + 2 e⁻", "eV": {"ωB97M-V": 18.02, "PBE0-D3(BJ)": 17.8, "r²SCAN-D4": 17.8, "B2GP-PLYP-D3(BJ)": 17.92, "CCSD(T)": 18.0}, "agreement": "They agree on its sign, and span 0.22 eV (1% of ωB97M-V's).", "of_which_eV": {"zero-point": -0.23, "spin–orbit": 0.0}, "dissociation_energy_of_B(O)Me⁺_into_these_in_ωB97M-V_eV": 6.03}, {"dissociative ionisation": "e⁻ + B(O)Me → BMe + O⁺ + 2 e⁻", "eV": {"ωB97M-V": 23.01, "PBE0-D3(BJ)": 23.1, "r²SCAN-D4": 23.14, "B2GP-PLYP-D3(BJ)": 22.96, "CCSD(T)": 22.64}, "agreement": "They agree on its sign, and span 0.50 eV (2% of ωB97M-V's).", "of_which_eV": {"zero-point": -0.23, "spin–orbit": 0.0}, "dissociation_energy_of_B(O)Me⁺_into_these_in_ωB97M-V_eV": 11.02}, {"dissociative attachment": "e⁻ + B(O)Me → BMe + O⁻", "eV": {"ωB97M-V": 7.76, "PBE0-D3(BJ)": 7.9, "r²SCAN-D4": 7.96, "B2GP-PLYP-D3(BJ)": 7.94, "CCSD(T)": 7.74}, "agreement": "They agree on its sign, and span 0.22 eV (3% of ωB97M-V's).", "of_which_eV": {"zero-point": -0.23, "spin–orbit": 0.0}}, {"ion pair": "e⁻ + B(O)Me → BMe⁺ + O⁻ + e⁻", "eV": {"ωB97M-V": 16.55, "PBE0-D3(BJ)": 16.44, "r²SCAN-D4": 16.31, "B2GP-PLYP-D3(BJ)": 16.55, "CCSD(T)": 16.61}, "agreement": "They agree on its sign, and span 0.30 eV (2% of ωB97M-V's).", "of_which_eV": {"zero-point": -0.23, "spin–orbit": 0.0}}]}, {"parts": [{"species": "BO", "name": "boron monoxide", "spins": {"BO": "doublet", "BO⁺": "singlet", "BO⁻": "singlet"}, "in_ωB97M-V_eV": {"adiabatic ionisation energy": 12.97, "adiabatic electron affinity": 2.66}}, {"species": "CH3", "name": "methyl radical", "spins": {"CH3": "doublet", "CH3⁺": "singlet", "CH3⁻": "singlet"}, "in_ωB97M-V_eV": {"adiabatic ionisation energy": 9.74, "adiabatic electron affinity": 0.05}}], "thresholds": [{"bond dissociation energy at 0 K": "B(O)Me → BO + CH3", "eV": {"ωB97M-V": 5.02, "PBE0-D3(BJ)": 4.86, "r²SCAN-D4": 4.6, "B2GP-PLYP-D3(BJ)": 4.84, "CCSD(T)": 4.82}, "agreement": "They agree on its sign, and span 0.42 eV (8% of ωB97M-V's).", "of_which_eV": {"zero-point": -0.25, "spin–orbit": 0.0}}, {"dissociative ionisation": "e⁻ + B(O)Me → BO⁺ + CH3 + 2 e⁻", "eV": {"ωB97M-V": 17.99, "PBE0-D3(BJ)": 18.1, "r²SCAN-D4": 17.88, "B2GP-PLYP-D3(BJ)": 17.89, "CCSD(T)": 17.84}, "agreement": "They agree on its sign, and span 0.26 eV (1% of ωB97M-V's).", "of_which_eV": {"zero-point": -0.25, "spin–orbit": 0.0}, "dissociation_energy_of_B(O)Me⁺_into_these_in_ωB97M-V_eV": 6.0}, {"dissociative ionisation": "e⁻ + B(O)Me → BO + CH3⁺ + 2 e⁻", "eV": {"ωB97M-V": 14.76, "PBE0-D3(BJ)": 14.85, "r²SCAN-D4": 14.75, "B2GP-PLYP-D3(BJ)": 14.61, "CCSD(T)": 14.63}, "agreement": "They agree on its sign, and span 0.24 eV (2% of ωB97M-V's).", "of_which_eV": {"zero-point": -0.21, "spin–orbit": 0.0}, "dissociation_energy_of_B(O)Me⁺_into_these_in_ωB97M-V_eV": 2.76}, {"dissociative attachment": "e⁻ + B(O)Me → BO⁻ + CH3", "eV": {"ωB97M-V": 2.36, "PBE0-D3(BJ)": 2.46, "r²SCAN-D4": 2.29, "B2GP-PLYP-D3(BJ)": 2.39, "CCSD(T)": 2.29}, "agreement": "They agree on its sign, and span 0.17 eV (7% of ωB97M-V's).", "of_which_eV": {"zero-point": -0.26, "spin–orbit": 0.0}}, {"dissociative attachment": "e⁻ + B(O)Me → BO + CH3⁻", "eV": {"ωB97M-V": 4.97, "PBE0-D3(BJ)": 4.94, "r²SCAN-D4": 4.73, "B2GP-PLYP-D3(BJ)": 4.89, "CCSD(T)": 4.77}, "agreement": "They agree on its sign, and span 0.24 eV (5% of ωB97M-V's).", "of_which_eV": {"zero-point": -0.28, "spin–orbit": 0.0}}, {"ion pair": "e⁻ + B(O)Me → BO⁻ + CH3⁺ + e⁻", "eV": {"ωB97M-V": 12.09, "PBE0-D3(BJ)": 12.45, "r²SCAN-D4": 12.44, "B2GP-PLYP-D3(BJ)": 12.17, "CCSD(T)": 12.1}, "agreement": "They agree on its sign, and span 0.36 eV (3% of ωB97M-V's).", "of_which_eV": {"zero-point": -0.22, "spin–orbit": 0.0}}]}], "notes": ["In ωB97M-V the lowest dissociative ionisation here is e⁻ + B(O)Me → BO + CH3⁺ + 2 e⁻, at 14.76 eV. It's the lowest in the other methods too.", "In ωB97M-V the lowest dissociative attachment here is e⁻ + B(O)Me → BO⁻ + CH3, at 2.36 eV. It's the lowest in the other methods too."]}, "structures": [{"species": "B(O)Me", "spin": "singlet", "starts_relaxed": {"by the learned potential": 16, "by DFT": 3}, "in_ωB97X-D3(BJ)": {"parts": [{"part": "B", "count": 1, "Hirshfeld_charge_e": 0.32}, {"part": "O", "count": 1, "distances_Å": {"B–O": 1.206}, "Hirshfeld_charge_e": -0.37}, {"part": "Me", "count": 1, "distances_Å": {"B–C": 1.538}, "Hirshfeld_charge_e": 0.06}], "angles_degrees": {"C–B–O": [180]}, "zero_point_energy_eV": 1.187, "harmonic_wavenumbers_cm⁻¹": "364 368 824 924 924 1346 1465 1465 2057 3080 3162 3162", "atoms_Å": "B 0.000 0.000 0.000; O 0.719 -0.950 -0.183; C -0.917 1.212 0.233; H -0.591 1.773 1.111; H -1.947 0.884 0.392; H -0.895 1.877 -0.633"}}, {"species": "B(O)Me⁺", "spin": "doublet", "⟨S²⟩_in_ωB97M-V": 0.75, "starts_relaxed": {"by the learned potential": 14, "by DFT": 5}, "in_ωB97X-D3(BJ)": {"parts": [{"part": "B", "count": 1, "Hirshfeld_charge_e": 0.61, "Hirshfeld_spin": 0.09}, {"part": "O", "count": 1, "distances_Å": {"B–O": 1.311}, "Hirshfeld_charge_e": 0.08, "Hirshfeld_spin": 0.87}, {"part": "Me", "count": 1, "distances_Å": {"B–C": 1.479}, "Hirshfeld_charge_e": 0.3, "Hirshfeld_spin": 0.04}], "angles_degrees": {"C–B–O": [179]}, "zero_point_energy_eV": 1.071, "harmonic_wavenumbers_cm⁻¹": "223 294 575 740 828 1144 1286 1369 1692 2985 3058 3080", "atoms_Å": "B 0.000 0.000 0.000; O 0.755 -1.052 -0.198; C -0.874 1.171 0.227; H -0.559 1.725 1.121; H -1.897 0.793 0.409; H -0.900 1.821 -0.656"}}], "notes_on_the_results": {"doubts": ["ωB97M-V is 0.38 eV from CCSD(T) for e⁻ + B(O)Me → BMe + O⁺ + 2 e⁻, so the main value is unsure."]}, "run_times": ["search over shapes, conformers and spins, with the learned potential OrbMol-v2, 2 runs (2 to 6 atoms): 10 to 11 s each on 4 vCPUs (AMD EPYC).", "ωB97X-D3(BJ) relaxations of a neutral species, with its vibrations, and its single points in four functionals and with spin–orbit coupling, and its ions at that structure, its Hartree–Fock orbitals and its dipole in small fields, in PySCF, 5 runs (1 to 6 atoms): 32 to 92 s each on 4 vCPUs (AMD EPYC).", "CCSD(T) in a quadruple-zeta basis, in PySCF, 13 runs (1 to 6 atoms): 5 to 42 s each on 4 vCPUs (AMD EPYC).", "search over the ions' shapes, conformers and spins, with the learned potential OrbMol-v2, 3 runs (4 to 6 atoms): 14 to 24 s each on 4 vCPUs (AMD EPYC).", "ωB97X-D3(BJ) relaxations of a cation, with its vibrations, and its single points in four functionals and with spin–orbit coupling, in PySCF, 5 runs (1 to 6 atoms): 7 to 95 s each on 4 vCPUs (AMD EPYC).", "ωB97X-D3(BJ) relaxations of an anion, in PySCF, 2 runs (5 to 6 atoms): 32 to 72 s each on 4 vCPUs (AMD EPYC).", "ωB97X-D3(BJ) relaxations of an anion, with its vibrations, and its single points in four functionals and with spin–orbit coupling, in PySCF, 3 runs (1 to 4 atoms): 10 to 33 s each on 4 vCPUs (AMD EPYC)."]}